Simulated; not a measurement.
{"formula": "RuSbAs", "space_group": "P2_1/c", "property": "Mössbauer parameters", "of": {"nucleus": "99Ru"}, "method": {"name": "r²SCAN", "program": "dft", "known_error": "In our tests its isomer shifts missed 11 measured ones by 0.06 mm/s on average, of a range of 1.9."}, "notes": ["The parameters are for atoms at rest. Velocities are for the γ ray of 89.4 keV. The coupling is eQVzz, for the excited level's tabulated quadrupole moment Q of +231 mb (Stone, IAEA, INDC(NDS)-0833, 2021).", "The isomer shift is against Ru metal, from the density at the nucleus by a straight line that is fitted to the measured shifts of 11 sites. Four of those are complex ions, which we calculated in salts of our own choice. We haven't compared this nucleus's calculated couplings with measured ones.", "Spin–orbit coupling is left out, which can move the gradients at and beside Sb. In our tests it moved some heavy elements' by next to nothing, and Bi's in Bi₂Se₃ by over half.", "Where the asymmetry is near 1, the signs and Vzz's axis say little."], "caution": "The crystal's structure or ground state is in some doubt; see the notes after the results.", "values": {"sites": {"Ru": {"isomer_shift_mm_per_s": -0.5, "quadrupole_coupling_mm_per_s": 1.1, "Vzz_1e21_V_per_m2": 14.2, "asymmetry": 0.82, "Vzz_axis": "along a"}}}, "structure": {"cell": {"a": 6.205, "b": 6.464, "c": 6.505, "beta": 118.49}, "sites": [["Ru", "4e", 0.2368, 0.0066, 0.4916], ["Sb", "4e", 0.335, 0.6342, 0.6668], ["As", "4e", 0.1575, 0.1402, 0.8128]], "relaxed_in": "r²SCAN", "starting_structure": "a calculated one from the Alexandria database"}, "ground_state": {"method": "r²SCAN", "program": "dft", "energy_above_hull_meV_per_atom": 20, "magnetic_order": "none"}, "notes_on_the_results": {"notes": ["By Löwdin's projections, Ru's d orbitals hold 7.49 electrons, and dxy + dx²−y² − (dxz + dyz)/2 − dz² is +0.21, with z along the axis of Vzz. These counts move charge from anions to cations, so they compare only between sites with like neighbours, and to about 0.03 electron. A positive imbalance makes Vzz more positive, but uneven p orbitals, which aren't counted, often outweigh it.", "The remaining notes are on the crystal's structure and ground state.", "In r²SCAN, a gap as narrow as this crystal's is often half the real one, or less."]}, "run_times": {"this_property": ["r²SCAN single point with electric field gradients (12 atoms, 180 k-points): 25 s on 4 vCPUs (AMD EPYC).", "r²SCAN single point (12 atoms, 180 k-points): 43 s on 4 vCPUs (AMD EPYC).", "Together these used 4.5 vCPU-minutes."]}}